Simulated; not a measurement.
{"property": "core-level binding energies and their shifts (XPS)", "surface": "hydroxylated monoclinic HfO₂(-111), with 2.3 terminal OH and 2.3 bridging OH per nm²", "species": "AlMe2(OiPr) (isopropoxodimethylaluminium), adsorbed whole. Its O is bonded to 1 Hf of the surface; its Al is bonded to 2 O of the surface; 1 of its C is bonded to 1 Hf of the surface; 1 of its H is bonded to 1 Hf of the surface.", "structure_from": "r²SCAN+rVV10 in our DFT code relaxed it, after a search with a learned potential. It's the lowest structure found in which the adsorbate stays whole, and its reactions, which may lead lower, weren't searched for. In that functional it lies at -3.25 eV from the clean slab and the free adsorbate.", "series": ["Core levels after adsorption of compounds of Al on hydroxylated monoclinic HfO₂(-111), with 2.3 terminal OH and 2.3 bridging OH per nm², changing the ligands", "Core levels after adsorption of AlMe2(OiPr) on hydroxylated crystalline oxides, changing the oxide", "Core levels after adsorption of AlMe2(OiPr) on hydroxylated HfO₂, changing its form and face", "Core levels after adsorption of AlMe2(OiPr) on the metals, nitrides and oxides that meet in selective deposition, changing the surface", "Core levels after adsorption of AlMe2(OiPr) on monoclinic HfO₂(-111), changing how the surface is ended"], "slab": "The slab was cut from the bulk crystal, with 3 trilayers, of which the lowest is held. Water was split on it, at places that were sought with the learned potential PET-MAD and ranked in r²SCAN+rVV10. Its back has the same ending, which is held too. Here its cell has 25 H, 79 O, 36 Hf, Al and 5 C in all, on 1.31 nm², which makes 0.76 of the added species per nm². A terminal OH can lean over to bridge two Hf at almost no change of energy, so an adsorbate can move it. On the like face of ZrO₂ every OH is bridging.", "definition": "A binding energy is the energy that takes one electron out of that atom's core shell, with the other electrons relaxed and the nuclei held, as in the main line of an X-ray photoelectron spectrum (XPS). It counts from the clean face's vacuum level, with the substrate's own lines held where they are on the clean face, as spectra are aligned in practice. A measured spectrum counts from the sample's Fermi level, and so lies several eV lower, so it's the distances between the lines here, the substrate's included, that compare with one. A shift is this line less the other, so that a positive one is a higher binding energy. Its initial-state part is the change in the depth of the shell's Kohn–Sham level without a hole, and its final-state part is the rest, which is negative where the hole is better screened. Satellites, multiplets and vibrations are left out.", "method": "Plane-wave PAW DFT in VASP 6.6.1, in r²SCAN, HSE06 and PBEsol, all on that one structure, with a cutoff of 450 eV, real-space projectors, Gaussian smearing of 0.05 eV, the Γ point, and the Coulomb kernel cut off across the vacuum. The PAW files are H, O, Hf_sv_GW, Al_GW and C. Each energy is the difference of two self-consistent total energies, with and without the hole (ΔSCF). The hole is spherical and has no spin, and the rest of the core is frozen. The runs have no spin. The electron leaves the slab. Our own classical correction turns the thin slab, with a hole in every cell, into a thick solid with one hole. It treats the hole as a charge in a layered dielectric (after Komsa and Pasquarello, Phys. Rev. Lett. 110, 095505, 2013), whose permittivity is the slab's own answer to a field in r²SCAN. With a hole the bands' fillings are held, with few or no empty bands, so VASP's warnings of too few bands and of their order are expected. The energy is minimised until a step gains under 3 meV, or for at most 16 steps (twice, if those still gain over 30), in PBEsol from the ground state's orbitals, and then in each other functional from the last one's. That aims at the state which grows out of the ground state, though where the hole pulls an empty level down, electrons can drift into it. Charges are Bader's, from critic2, and count the hole's own. They're only a rough guide to a shift, since a hole makes its atom's basin swell, and the border between two atoms of one element moves easily. So a species' gain of Bader electrons overstates what the hole draws from the slab, most of all where its atom is bonded to the surface. A bond here is a distance within about 0.4 Å of the sum of two covalent radii.", "scale": "The calculation gives only differences, so each functional is made to match one measured line of each element, which no shift depends on: Al 2p3/2 at 72.7 eV from the Fermi level in aluminium (as given by Preobrajenski et al., 2021), with HSE06 made to match r²SCAN on AlCl3 gas instead; O 1s at 539.9 eV in H2O gas (as given by Ozaki et al., 2016); C 1s at 290.84 eV in CH4 gas (as given by Wang and Chong, 2025); Hf 4f7/2 at 14.2 eV from the Fermi level in hafnium (as given by the X-Ray Data Booklet), with HSE06 made to match r²SCAN on HfCl4 gas instead. ", "known_errors": "Our lab check was on OH, water and small molecules on oxides, half of them on TiO₂. r²SCAN missed 14 measured shifts between two lines of one element in one sample by 0.30 eV on average, or 11% of their mean size (HSE06 by 0.31 eV and PBEsol by 0.29 eV), and by 1.1 at most, and had the right sign in 14 of the 14 of 0.2 eV or more. It missed 4 distances between lines of unlike elements by 0.34 eV on average, or 0.16% (HSE06 by 0.26 eV and PBEsol by 0.53 eV), and by 0.5 at most. That met our own marks. It had no case like this one, with such a species on this sort of substrate, so these values' errors may be larger. A transition metal's own line in a compound is less sure: r²SCAN missed 6 measured shifts of Ti, Cr, Fe and Co between gases by 0.45 eV on average, or 18% (HSE06 by 0.30 eV). The scale of Al and Hf is set in a metallic crystal, and carries over to other materials less well. On such scales r²SCAN's binding energies of gases were off from measurements by -0.1 to +0.1 eV for Sn, -1.2 to -0.3 eV for Ti, -1.1 to -0.3 eV for Cr, +0.3 to +0.4 eV for Fe and +0.2 to +0.9 eV for Co (at most 0.3%), and no other element was tested. A distance between such a line and another element's has that error too, and shifts between like compounds should be surer. On the molecules by which we chose the PAW files, r²SCAN's shifts differed on average from those of all-electron PySCF, whose whole core relaxes, by 0.15 eV for Al (6%; 6 molecules; 0.09 eV in the final-state part alone), 0.03 eV for O (2%; 8 molecules; 0.05 eV in the final-state part alone), 0.05 eV for C (1%; 10 molecules; 0.03 eV in the final-state part alone) and 0.04 eV for Hf (2%; 3 molecules; 0.25 eV in the final-state part alone). In tests on a few insulators and semiconductors, a line moved by 0.03 eV on average and 0.16 at most with the holes twice as far apart, at the same coverage (21 holes, in PBEsol); by 0.03 eV on average and 0.10 at most with a thicker slab (9 holes, in PBEsol); by 0.01 eV on average and 0.08 at most with a finer k-mesh (15 holes, in PBEsol); by 0.03 eV on average and 0.13 at most with a cutoff of 600 eV and exact projectors (9 holes, in r²SCAN). Between our thin slabs of one compound, the distance of the substrate's own lines from each other varies by up to about 0.4 eV (0.7 in SrTiO₃). No shift of a surface species from a free molecule was checked against measurements, and such a one also has the error of the face's vacuum level. The lines are for this coverage, and include the field of the species in the other cells. In three PBEsol tests outside metals, a quarter of the coverage moved a line by 0.14 to 0.37 eV, or 14 to 27% of the species' change to the vacuum level. A line also depends on its structure: bonds 0.02 Å shorter moved one molecule's Hf 4f by 0.22 eV.", "substrate": {"about": "Its own lines are of a hole on one atom near the clean slab's middle, which is only 5 Å under its outermost atoms, moved by their initial-state shifts to the mean of that element's atoms there.", "binding_energy_eV": {"Hf 4f7/2": {"r²SCAN": 21.33, "HSE06": 21.31, "PBEsol": 20.97}, "O 1s": {"r²SCAN": 535.2, "HSE06": 535.2, "PBEsol": 535.35}}, "standard_deviation_of_those_atoms'_levels_in_r²SCAN_eV": {"Hf": 0.05, "O": 0.21}, "electronic_permittivity_in_the_slab's_middle_in_r²SCAN": 4.5, "change_of_the_vacuum_level_from_the_clean_face's_in_r²SCAN_eV": -0.03}, "lines": [{"line": "Al 2p3/2", "atom": "Al1", "which_is": "Al in AlMe2(OiPr), bonded to O and 2 C, and to 2 O of the surface", "atoms_like_it_with_itself": 1, "bond_lengths_ang": {"O": [1.88], "C": [2.01, 2.08], "surface O": [1.88, 1.97]}, "height_over_the_clean_face's_outermost_heavy_atom_ang": 0.6, "binding_energy_eV": {"r²SCAN": 78.3, "HSE06": 78.25, "PBEsol": 78.13}, "shifts": [{"from": "free AlMe2(OiPr)'s Al bonded to O and 2 C", "eV": {"r²SCAN": -1.14, "HSE06": -1.18, "PBEsol": -1.25}, "initial-state_part_in_r²SCAN_eV": 0.25, "final-state_part_in_r²SCAN_eV": -1.39}], "in_r²SCAN": {"bader_charge_without_and_with_the_hole_e": [2.42, 2.64], "species'_gain_of_bader_electrons_with_the_hole": 0.27, "correction_for_the_hole's_images_already_included_eV": 2.67}}, {"line": "O 1s", "atom": "O2", "which_is": "O in AlMe2(OiPr), bonded to C and Al, and to Hf of the surface", "atoms_like_it_with_itself": 1, "bond_lengths_ang": {"C": [1.46], "Al": [1.88], "surface Hf": [2.15]}, "height_over_the_clean_face's_outermost_heavy_atom_ang": 0.5, "binding_energy_eV": {"r²SCAN": 536.35, "HSE06": 536.33, "PBEsol": 536.45}, "shifts": [{"from": "the substrate's own line", "eV": {"r²SCAN": 1.15, "HSE06": 1.13, "PBEsol": 1.1}, "initial-state_part_in_r²SCAN_eV": 0.38, "final-state_part_in_r²SCAN_eV": 0.77}, {"from": "free AlMe2(OiPr)'s O bonded to C and Al", "eV": {"r²SCAN": -0.45, "HSE06": -0.42, "PBEsol": -0.47}, "initial-state_part_in_r²SCAN_eV": 1.01, "final-state_part_in_r²SCAN_eV": -1.46}], "in_r²SCAN": {"bader_charge_without_and_with_the_hole_e": [-1.33, -0.79], "species'_gain_of_bader_electrons_with_the_hole": 0.2, "correction_for_the_hole's_images_already_included_eV": 2.66}}, {"line": "C 1s", "atom": "C3", "which_is": "C in AlMe2(OiPr), bonded to 3 H and Al, and to Hf of the surface", "atoms_like_it_with_itself": 1, "bond_lengths_ang": {"H": [1.09, 1.1, 1.1], "Al": [2.08], "surface Hf": [2.55]}, "height_over_the_clean_face's_outermost_heavy_atom_ang": 0.7, "binding_energy_eV": {"r²SCAN": 288.12, "HSE06": 288.16, "PBEsol": 288.2}, "shifts": [{"from": "free AlMe2(OiPr)'s C bonded to 3 H and Al (the one at 289.62 eV in r²SCAN, 1.95 Å from its heavy neighbour)", "eV": {"r²SCAN": -1.5, "HSE06": -1.5, "PBEsol": -1.52}, "initial-state_part_in_r²SCAN_eV": -0.01, "final-state_part_in_r²SCAN_eV": -1.49}], "in_r²SCAN": {"bader_charge_without_and_with_the_hole_e": [-0.69, -1.36], "species'_gain_of_bader_electrons_with_the_hole": 0.18, "correction_for_the_hole's_images_already_included_eV": 2.65}}, {"line": "C 1s", "atom": "C4", "which_is": "C in AlMe2(OiPr), bonded to H, O and 2 C", "atoms_like_it_with_itself": 1, "bond_lengths_ang": {"H": [1.09], "O": [1.46], "C": [1.51, 1.52]}, "height_over_the_clean_face's_outermost_heavy_atom_ang": 1.7, "binding_energy_eV": {"r²SCAN": 291.05, "HSE06": 291.11, "PBEsol": 291.06}, "shifts": [{"from": "free AlMe2(OiPr)'s C bonded to H, O and 2 C", "eV": {"r²SCAN": -0.85, "HSE06": -0.83, "PBEsol": -0.88}, "initial-state_part_in_r²SCAN_eV": 0.27, "final-state_part_in_r²SCAN_eV": -1.12}], "in_r²SCAN": {"bader_charge_without_and_with_the_hole_e": [0.5, -0.58], "species'_gain_of_bader_electrons_with_the_hole": 0.15, "correction_for_the_hole's_images_already_included_eV": 2.8}}, {"line": "C 1s", "atom": "C5", "which_is": "C in AlMe2(OiPr), bonded to 3 H and Al", "atoms_like_it_with_itself": 1, "bond_lengths_ang": {"H": [1.1, 1.1, 1.1], "Al": [2.01]}, "height_over_the_clean_face's_outermost_heavy_atom_ang": 2.6, "binding_energy_eV": {"r²SCAN": 287.83, "HSE06": 287.88, "PBEsol": 287.96}, "shifts": [{"from": "free AlMe2(OiPr)'s C bonded to 3 H and Al", "eV": {"r²SCAN": -1.7, "HSE06": -1.7, "PBEsol": -1.68}, "initial-state_part_in_r²SCAN_eV": -0.67, "final-state_part_in_r²SCAN_eV": -1.03}], "in_r²SCAN": {"bader_charge_without_and_with_the_hole_e": [-0.64, -1.3], "species'_gain_of_bader_electrons_with_the_hole": 0.14, "correction_for_the_hole's_images_already_included_eV": 2.94}}, {"line": "C 1s", "atom": "C6", "which_is": "C in AlMe2(OiPr), bonded to 3 H and C", "atoms_like_it_with_itself": 2, "bond_lengths_ang": {"H": [1.09, 1.09, 1.09], "C": [1.52]}, "height_over_the_clean_face's_outermost_heavy_atom_ang": 1.8, "binding_energy_eV": {"r²SCAN": 289.36, "HSE06": 289.38, "PBEsol": 289.36}, "shifts": [{"from": "free AlMe2(OiPr)'s C bonded to 3 H and C", "eV": {"r²SCAN": -0.93, "HSE06": -0.92, "PBEsol": -0.97}, "initial-state_part_in_r²SCAN_eV": 0.18, "final-state_part_in_r²SCAN_eV": -1.11}], "in_r²SCAN": {"bader_charge_without_and_with_the_hole_e": [0.05, -1.09], "species'_gain_of_bader_electrons_with_the_hole": 0.11, "range_of_the_like_atoms'_initial-state_shifts_from_this_one_eV": [0.0, 0.08], "correction_for_the_hole's_images_already_included_eV": 2.81}}, {"line": "Hf 4f7/2", "atom": "Hf7", "which_is": "surface Hf bonded to 6 O and H, and to C of the species", "atoms_like_it_with_itself": 1, "bond_lengths_ang": {"O": [2.06, 2.11, 2.12, 2.12, 2.18, 2.27], "H": [2.3], "species C": [2.55]}, "height_over_the_clean_face's_outermost_heavy_atom_ang": -1.8, "binding_energy_eV": {"r²SCAN": 21.42, "HSE06": 21.41, "PBEsol": 21.05}, "shifts": [{"from": "the substrate's own line", "eV": {"r²SCAN": 0.09, "HSE06": 0.11, "PBEsol": 0.08}, "initial-state_part_in_r²SCAN_eV": 0.07, "final-state_part_in_r²SCAN_eV": 0.02}], "in_r²SCAN": {"bader_charge_without_and_with_the_hole_e": [2.64, 2.76], "correction_for_the_hole's_images_already_included_eV": 2.38}}, {"line": "O 1s", "atom": "O8", "which_is": "surface O bonded to 3 Hf, and to Al of the species", "atoms_like_it_with_itself": 1, "bond_lengths_ang": {"Hf": [2.18, 2.19, 2.24], "species Al": [1.97]}, "height_over_the_clean_face's_outermost_heavy_atom_ang": -1.3, "binding_energy_eV": {"r²SCAN": 535.18, "HSE06": 535.17, "PBEsol": 535.31}, "shifts": [{"from": "the substrate's own line", "eV": {"r²SCAN": -0.03, "HSE06": -0.02, "PBEsol": -0.04}, "initial-state_part_in_r²SCAN_eV": -0.27, "final-state_part_in_r²SCAN_eV": 0.24}], "in_r²SCAN": {"bader_charge_without_and_with_the_hole_e": [-1.43, -0.87], "correction_for_the_hole's_images_already_included_eV": 2.43}}, {"line": "Hf 4f7/2", "atom": "Hf9", "which_is": "surface Hf bonded to 6 O, and to O of the species", "atoms_like_it_with_itself": 1, "bond_lengths_ang": {"O": [2.04, 2.12, 2.17, 2.18, 2.2, 2.24], "species O": [2.15]}, "height_over_the_clean_face's_outermost_heavy_atom_ang": -1.5, "binding_energy_eV": {"r²SCAN": 21.47, "HSE06": 21.46, "PBEsol": 21.1}, "shifts": [{"from": "the substrate's own line", "eV": {"r²SCAN": 0.14, "HSE06": 0.16, "PBEsol": 0.13}, "initial-state_part_in_r²SCAN_eV": 0.04, "final-state_part_in_r²SCAN_eV": 0.1}], "in_r²SCAN": {"bader_charge_without_and_with_the_hole_e": [2.68, 2.83], "correction_for_the_hole's_images_already_included_eV": 2.41}}, {"line": "O 1s", "atom": "O10", "which_is": "surface O bonded to H and Hf, and to Al of the species", "atoms_like_it_with_itself": 1, "bond_lengths_ang": {"H": [0.96], "Hf": [2.15], "species Al": [1.88]}, "hydrogen_bonds": ["accepted from O, 2.02 Å from the H"], "height_over_the_clean_face's_outermost_heavy_atom_ang": 0.0, "binding_energy_eV": {"r²SCAN": 537.39, "HSE06": 537.35, "PBEsol": 537.36}, "shifts": [{"from": "the substrate's own line", "eV": {"r²SCAN": 2.18, "HSE06": 2.15, "PBEsol": 2.02}, "initial-state_part_in_r²SCAN_eV": 0.89, "final-state_part_in_r²SCAN_eV": 1.29}], "in_r²SCAN": {"bader_charge_without_and_with_the_hole_e": [-1.37, -0.86], "correction_for_the_hole's_images_already_included_eV": 2.56}}], "agreement_of_the_functionals": {"shifts_whose_sign_they_agree_on": 9, "shifts_whose_sign_they_disagree_on": 0, "other_shifts_within_0.1_eV_of_zero_in_one_or_more": 2, "their_mean_span": "0.05 eV, or 6% of the shifts' mean size"}, "clean_face's_top_atoms'_binding_energies_in_r²SCAN_eV": ["O bonded to H and Hf, 0.0 Å deep: 535.96", "Hf bonded to 7 O, 1.9 Å deep: 21.28", "Hf bonded to 7 O, 2.2 Å deep: 21.59", "O bonded to H and 2 Hf, 0.6 Å deep: 536.22", "O bonded to 3 Hf, 1.3 Å deep: 534.75", "O bonded to 3 Hf, 1.2 Å deep: 535.15", "Hf bonded to 6 O, 1.9 Å deep: 21.52", "O bonded to 4 Hf, 2.8 Å deep: 535.51", "O bonded to 3 Hf, 2.0 Å deep: 534.75", "O bonded to 3 Hf, 1.7 Å deep: 535.11", "O bonded to 3 Hf, 3.2 Å deep: 535.19"], "structure": {"about": "In Å, with z along the outward normal. The atoms with lines are numbered, and the rest of the species and the slab's nearest atoms follow.", "cell_ang": [[11.87, 0.0, 0.0], [-4.945, 11.033, 0.0], [0.0, 0.0, 25.0]], "atoms": ["Al1 0.00 0.00 0.00", "O2 0.57 1.79 -0.14", "C3 1.07 -1.78 0.09", "C4 0.53 2.65 1.04", "C5 -0.50 -0.12 1.94", "C6 -0.83 3.32 1.14", "Hf7 0.77 -1.93 -2.44", "O8 0.28 0.13 -1.94", "Hf9 1.27 2.13 -2.14", "O10 -1.78 0.00 -0.61", "H -1.06 -1.06 2.08", "H -1.15 0.68 2.32", "H 0.34 -0.18 2.63", "H 0.47 -2.39 0.77", "H 1.84 -1.29 0.71", "H 1.71 -2.51 -0.43", "C 1.66 3.65 1.04", "H -0.92 3.82 2.11", "H -1.63 2.58 1.07", "H -0.96 4.05 0.35", "H 0.67 1.98 1.89", "H 2.63 3.18 0.93", "H 1.55 4.39 0.24", "H 1.65 4.20 1.99", "H -2.45 0.24 0.04", "H -2.73 -1.76 -0.86", "O 2.54 3.68 -2.54", "O 0.82 -2.13 -4.49", "O 2.80 -1.34 -2.41", "O 2.23 1.12 -3.73", "O 1.88 -3.72 -2.61", "O -0.49 -3.52 -1.81", "Hf -1.74 0.55 -2.68", "O 3.07 1.29 -1.29", "O -0.49 2.13 -3.43", "O 0.19 4.03 -1.85", "O -1.30 -1.45 -3.25", "H 3.59 2.00 -0.84", "O 3.63 -3.81 -0.68", "O 4.37 3.62 -0.62", "H 2.83 -5.31 -0.90", "O 2.31 -6.06 -1.29", "O -3.70 -0.01 -2.53", "H 5.21 3.60 -0.15", "O -3.31 -2.43 -1.27", "Hf 1.44 5.51 -2.59", "H 4.42 -3.85 -0.14", "O -2.81 2.36 -2.38"]}, "run_times": ["the ground state of a slab in VASP, in PBEsol and then r²SCAN and then HSE06, with its answer to a field (146 atoms): 2,896 s on 16 vCPUs (AMD EPYC).", "a core hole of a slab in VASP, in PBEsol and then r²SCAN and then HSE06, 10 runs (146 atoms): 2,446 to 3,842 s each on 16 vCPUs (AMD EPYC, Intel Xeon)."]}